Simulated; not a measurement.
{"formula": "InNbF6", "space_group": "Fm-3m", "property": "refractive index and optical absorption", "method": {"name": "r²SCAN by independent particles, moved to HSE06's gap, without excitons, local fields, phonons or spin–orbit coupling", "program": "dft", "known_error": "In our tests on 54 crystals with direct gaps over 1.2 eV, it missed the refractive index measured below the gap by 3% on average, while Abbe numbers were about a quarter too high, and absorption near the edge was often only half the measured."}, "notes": ["The onsets share the error of HSE06's gap. We have no test on such crystals, and in our tests on other compounds of early transition metals HSE06 was usually wider than the measured gap, mostly an edge of absorption, by 0.4 to 1.0 eV.", "The remaining notes are on the crystal's structure and ground state.", "The gap of a halide in r²SCAN is typically 25 to 35% too narrow, by our tests."], "structure": {"cell": {"a": 9.357}, "sites": [["In", "4a", 0, 0, 0], ["Nb", "4b", 0.5, 0.5, 0.5], ["F", "24e", 0.2963, 0, 0]], "relaxed_in": "r²SCAN", "starting_structure": "a calculated one from the Alexandria database"}, "values": {"refractive_index_at_long_wavelengths": 1.49, "electronic_permittivity": 2.23, "refractive_index_at_589_nm": 1.52, "abbe_number": 27, "onset_of_direct_absorption_at_1_per_μm_eV": 4.1, "onset_above_band_gap_eV": 0.16, "onset_of_direct_absorption_at_10_per_μm_eV": 6.25, "direct_absorption_at_589_nm_per_μm": 0, "efficiency_of_an_ideal_solar_cell_0.5_μm_thick_by_direct_absorption_percent": 0.0}, "ground_state": {"method": "r²SCAN", "program": "dft", "energy_above_hull_meV_per_atom": 32, "magnetic_order": "none"}, "notes_on_the_results": {"notes": ["Every transition is moved up by 0.76 eV, which makes the least direct gap 3.94 eV, as in HSE06. That is also its band gap.", "The transition across r²SCAN's least direct gap, at L, is weak: its Kane energy 2|p|²/m is 0.03 eV, as a mean over polarisations. The first transition at that point whose mean Kane energy is 1 eV or more lies 2.23 eV higher.", "Up to 11 eV, the mean ε₂, smoothed by 0.1 eV, has peaks of 5.9 at 6.6 eV, 8.5 at 7.7 eV, 1.6 at 10.2 eV and 1.5 at 10.6 eV.", "The remaining notes are on the crystal's structure and ground state.", "The crystal lies 32 meV per atom above another structure of this formula, one from our own calculations in space group P2/c."]}, "run_times": {"this_property": ["HSE06 single point with band energies (8 atoms, 3×3×3 k-mesh, bands at 3 k-points): 11 s on 16 vCPUs (AMD EPYC).", "r²SCAN single point with independent-particle optics, 2 runs (8 atoms, 5×5×5 k-mesh): 6 s (1 k-point for the optics, 22 empty bands) and 32 s (43 empty bands, k·p interpolation between the k-points) on 4 vCPUs (AMD EPYC).", "Together these used 5.5 vCPU-minutes."]}}